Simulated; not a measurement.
{"formula": "AgSbSe2", "space_group": "I4_1/amd", "property": "orbital make-up of the electronic states", "method": {"name": "r²SCAN, with Löwdin's projections of the states", "program": "our DFT code", "known_error": "In our tests on 61 crystals, our DFT code and VASP agreed within 0.05 eV on a centre and 1 point on a share nine times in ten, but another choice of orbitals often changes a share by 10 to 60% of itself, and typically moves a centre by 0.1 eV, or by 0.3 for an early metal's d and 0.7 for a metal's p."}, "notes": ["Our DFT code projects the states on free atoms' orbitals, made orthogonal by Löwdin's method, and our own script averages over energy, so counts and shares are approximate.", "A shell's centre is the mean energy of the middle 80% of its filled states, over all its element's atoms, and its marks are the means around their 10% and 90% points. Its count includes its share of the bonds, so a formally empty shell has one too.", "Energies are from the Fermi level, and states are counted down to −12 eV, or −17 for Sb 5s, Sb 5p and Se 4p. A shell may have gaps between its marks, so its centre is a mean and needn't be a level. Weight in a distant band can pull a mark far out, and the centre too.", "Densities of states are of both spins, and are converged to about 5%, except beside narrow peaks and in dips. Those at the Fermi level are averaged over about 0.1 eV, so beside a steep edge they take in its tail.", "The rest of the states lies in shells that aren't named, such as most elements' outer s, or in no orbital, as between the atoms. Most metals' empty p shells aren't projected on, so their neighbours' counts and shares take in part of that weight.", "These states are calculated without spin–orbit coupling, which would split Sb 5p and Se 4p.", "The remaining notes are on the crystal's structure and ground state.", "r²SCAN puts Cu's and Ag's filled d levels too high, so such a compound's gap is typically 0.6 to 1.1 eV too narrow, and can close."], "caution": "The crystal's structure or ground state is in some doubt; see the notes after the results.", "structure": {"origin_choice": 2, "cell": {"a": 5.702, "c": 11.688}, "sites": [["Ag", "4a", 0, 0.75, 0.125], ["Sb", "4b", 0, 0.25, 0.375], ["Se", "8e", 0, 0.25, 0.1291]], "relaxed_in": "r²SCAN", "starting_structure": "a calculated one from the Materials Project"}, "values": {"filled_shells": {"Ag 4d": {"electrons_per_atom": 9.9, "centre_eV": -3.76, "lower_mark_eV": -4.8, "upper_mark_eV": -2.4}, "Sb 5s": {"electrons_per_atom": 1.9, "centre_eV": -9.03, "lower_mark_eV": -13.1, "upper_mark_eV": -2.3}, "Sb 5p": {"electrons_per_atom": 2.5, "centre_eV": null, "lower_mark_eV": null, "upper_mark_eV": -1.2}, "Se 4p": {"electrons_per_atom": 4.6, "centre_eV": -3.35, "lower_mark_eV": -6.2, "upper_mark_eV": -1.0}}, "states_at_the_fermi_level_per_eV_per_atom": 0.1, "mean_states_per_eV_per_atom_in_ranges_from_the_fermi_level": {"−1.5 to 0 eV": 0.45, "−0.3 to 0 eV": 0.17, "0 to 0.3 eV": 0.16, "0 to 1.5 eV": 0.24}, "shares_at_the_fermi_level_percent": {"Se 4p": 42, "Sb 5p": 36, "Ag 4d": 11, "Sb 5s": 4, "the rest": 7}, "states_at_the_fermi_level_per_eV_per_atom_of_its_element": {"Ag 4d": 0.047, "Sb 5s": 0.016, "Sb 5p": 0.15, "Se 4p": 0.088}}, "ground_state": {"method": "r²SCAN", "program": "our DFT code", "energy_above_hull_meV_per_atom": 47, "magnetic_order": "none"}, "notes_on_the_results": {"notes": ["Part of Sb 5p lies far down, among the s bands, which pull its lower mark down to −11.6 eV, and can pull its centre too, which comes out at −4.61 eV, so neither is given as a value.", "Within 1.5 eV of the Fermi level the density of states, per eV and atom and averaged over about 0.1 eV, is highest (0.57) at the lower end of that range. Within 1.5 eV of the Fermi level it is lowest (0.084) at +0.05 eV.", "The remaining notes are on the crystal's structure and ground state.", "The crystal lies 47 meV per atom above another structure of this formula, one built by analogy in space group C2/c."]}, "run_times": {"this_property": ["Our DFT code, r²SCAN single point with density of states (8 atoms, 6×6×6 k-mesh, 13×13×13 k-mesh for the density of states): 17 s on 16 vCPUs (AMD EPYC)."]}}